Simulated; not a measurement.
{"formula": "Ca3SiO5", "space_group": "R3m", "property": "point defect", "of": {"defect": "interstitial Si"}, "method": {"name": "r²SCAN supercell at one k-point, searched from several starting structures in PBEsol, corrected for its size, and set against HSE06's band edges", "program": "VASP 6.6.1, with our DFT code for the band edges and the permittivity, and pydefect 0.10.1 for the correction", "known_error": "This sort of defect wasn't checked systematically, but donors' levels deeper than 0.1 eV were 0.4 eV from measured ones on average, and anion vacancies' 0.6 eV; formation energies were 0.5 eV off for Schottky and Frenkel pairs, nearly all in halides, and a like calculation of neutral oxygen vacancies was 0.8 eV off."}, "notes": ["Charges from +4 to −4 were calculated, in a supercell of 108 atoms whose images lie 11.7 Å apart. There, at one mean-value k-point, away from Γ, VASP relaxed 30 defect structures with PBEsol, and then, with r²SCAN, the best at each charge that the defect held. A relaxation stops, often at its first step in the second functional, once it is predicted to gain under 4 meV more in the first or 8 meV in the second, and that gain is counted. One that runs out of steps may have up to 50 meV left. The size correction (after Kumagai and Oba) uses a static permittivity of 8.9 to 10.8 by axis.", "Each charge's spin was chosen in PBEsol, at a k-point that splits degenerate levels, so a higher one may be the true one. Only its likeliest places were calculated, so a lower one may have been missed. Only the nearest neighbours are listed, so longer bonds may be left out.", "The remaining notes are on the crystal's structure and ground state.", "The gap in r²SCAN is typically 20 to 30% too narrow, by our tests."], "caution": "Some of these results are doubtful; see the notes after them.", "values": {"stable_charges": null, "transition_levels": null, "formation_energy_with_fermi_level_at_valence_band_top_eV": null, "formation_energy_with_fermi_level_in_mid_gap_eV": null}, "structure": {"cell": {"a": 7.118, "c": 25.142}, "sites": [["Ca", "9b", 0.1505, 0.8495, 0], ["Ca", "9b", 0.1663, 0.8337, 0.7769], ["Ca", "9b", 0.1828, 0.8172, 0.5547], ["Si", "3a", 0, 0, 0.2239], ["Si", "3a", 0, 0, 0.4379], ["Si", "3a", 0, 0, 0.6587], ["O", "3a", 0, 0, 0.059], ["O", "3a", 0, 0, 0.1595], ["O", "3a", 0, 0, 0.3721], ["O", "3a", 0, 0, 0.5928], ["O", "3a", 0, 0, 0.8294], ["O", "3a", 0, 0, 0.945], ["O", "9b", 0.1239, 0.8761, 0.6815], ["O", "9b", 0.125, 0.875, 0.4599], ["O", "9b", 0.208, 0.792, 0.9109]], "relaxed_in": "r²SCAN", "starting_structure": "a calculated one from the Materials Project"}, "ground_state": {"method": "r²SCAN", "program": "our DFT code", "energy_above_hull_meV_per_atom": 52, "magnetic_order": "none"}, "notes_on_the_results": {"notes": ["The band edges are HSE06's, by our DFT code, 4.8 eV apart. Aligned by the mean electrostatic potential, HSE06's valence-band top lies 0.74 eV below r²SCAN's, and its conduction-band bottom 0.28 eV above r²SCAN's, whose gap is 3.80 eV with the supercell's settings. Unless it is said below, a deep level stays put while those edges move, so its depth changes by that edge's shift.", "The defect's levels aren't settled, since at a charge of +4, 0, −2 and −4 the whole cell rearranged. Started from the same rearrangement, the perfect supercell falls by 0.13 eV in PBEsol, so at the search's rough settings the crystal itself isn't stable.", "The study goes on without counting those runs of the defect, so none of the numbers below is settled. As the Fermi level rises through the gap, the defect's charge goes from +4 to +2, then −1, then −3, then −4. (+4/+2) lies 1.60 eV above the valence-band top and 3.22 eV below the conduction-band bottom. It takes more than one electron at once (negative U), and there the charge +3 lies 0.47 eV higher. (+2/−1) lies 3.57 eV above the valence-band top and 1.25 eV below the conduction-band bottom. It takes more than one electron at once (negative U), and there the charge +1 lies 0.61 eV higher and 0 lies 0.47 eV higher. (−1/−3) lies 3.90 eV above the valence-band top and 0.92 eV below the conduction-band bottom. It takes more than one electron at once (negative U), and there the charge −2 lies 0.89 eV higher. (−3/−4) lies 4.09 eV above the valence-band top and 0.73 eV below the conduction-band bottom.", "At a charge of +2, it has 3 O at 1.67 to 1.78 Å, and one Ca atom has moved 1.6 Å away from it. At a charge of +4, it has 4 O at 1.58 to 1.69 Å, and 6 O atoms have moved 1.4 to 1.7 Å off their sites. At a charge of −1, with one unpaired electron and 50% of the atoms' spin on one Si, it has 1 O at 1.84 Å, and 3 O atoms have moved 1.5 to 1.7 Å off their sites. At a charge of −3, with one unpaired electron and 51% of the atoms' spin on one Si, it has 1 Si at 2.15 Å and 3 Ca at 2.67 to 2.93 Å, and 3 O atoms have moved 1.8 to 2.0 Å away from it. At a charge of −4, it has 1 Si at 2.13 Å and 3 Ca at 2.66 to 2.85 Å, and 3 O atoms have moved 1.8 to 2.0 Å away from it.", "Formation energy, not settled: 1.98 eV with the Fermi level in mid-gap (−6.05 eV at the valence-band top and 0.48 eV at the conduction-band bottom), under the conditions of growth that favour the defect most, with a chemical potential, counted from the element at 0 K, of −0.03 eV for Si, in equilibrium with solid Ca₂SiO₄ from the Materials Project and solid CaSi₂ from the Materials Project. Under the conditions that favour it least, it costs 8.19 eV more. Where the energy is below zero, the defect would form until it had moved the Fermi level. These energies put the crystal 52 meV per atom above its competing phases of other formulas, so it is taken as level with them, which narrows the chemical potentials' range or fixes them.", "At a charge of +4 the defect can capture an electron from the conduction-band bottom, which frees 2.75 eV. Its luminescence isn't settled, since its levels aren't, so these numbers are only for information. The atoms then rearrange, by 32.4 amu^½ Å in mass-weighted distance, and give 1.77 eV to phonons, so the emission peaks at 0.98 eV. Of that relaxation, 0.15 eV is the correction for the cell's size, mostly for the ions' polarisation beyond it. The motion and its forces are only those within the cell. An atom moves by 1.5 Å or more, so that distance is too long if a like site lies nearer. By the forces that set off that motion, the phonons' mean energy is 26 meV, and so the Huang–Rhys factor is 69. That makes the band 0.50 eV wide at half its height in the cold, and 0.74 eV at 300 K. The two states' parabolas cross 0.13 eV up, which is the classical barrier to capture without light. Any error in HSE06's gap passes into these energies. This capture is at the level (+4/+3), 2.07 eV above the valence-band top and 2.75 eV below the conduction-band bottom. That isn't among the levels above, since the state at a charge of +3 misses being stable by 0.47 eV where it comes nearest. In that state, with one unpaired electron and 42% of the atoms' spin on one Si, it has 3 O at 1.60 to 1.67 Å, and one Ca atom has moved 1.6 Å away from it.", "At a charge of +4, 0, −2 and −4 at least one starting structure didn't settle, or rearranged the whole cell, and is left out.", "These further numbers aren't settled. States at a charge of +4, 0, −2 and −4 aren't counted, since the whole cell rearranged. If they are counted, then by r²SCAN's own states, at +4, +3, +2, +1, 0, −1, −2, −3 and −4, (+4/+2) lies 2.28 eV below the conduction-band bottom, (+2/0) lies 1.55 eV below the conduction-band bottom, (0/−4) lies 0.99 eV below the conduction-band bottom and the uncounted state at a charge of −2 misses being stable by 0.23 eV. A rearranged cell's energy may include the 0.13 eV that the perfect supercell gains too. The formation energy in mid-gap is then 1.72 eV, under the conditions of growth that favour the defect most.", "The remaining notes are on the crystal's structure and ground state.", "Another structure of this formula, one from the Materials Project in space group P-1, lies 36 meV per atom below the crystal."]}, "run_times": {"this_property": ["Our DFT code, r²SCAN single point (27 atoms, 25 k-points): 12 s on 4 vCPUs (AMD EPYC).", "Our DFT code, HSE06 single point (27 atoms, 16 k-points): 40 s on 16 vCPUs (AMD EPYC).", "Our DFT code, r²SCAN single point with band energies (27 atoms, 4×4×4 k-mesh, bands at 4 k-points): 22 s on 4 vCPUs (AMD EPYC).", "Our DFT code, r²SCAN DFPT Γ-point phonons, permittivity and Born charges with their ground state (27 atoms, 25 k-points, further k-points of its own for the field's response): 68 s on 16 vCPUs (AMD EPYC).", "pydefect, finite-size charge corrections, 44 runs: 2 to 4 s each on 4 vCPUs, summing to 1.7 min.", "Its runs, timed or not, include those on the perfect crystal, and any on an element, but not those behind its hull of competing phases."]}}